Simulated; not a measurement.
{"formula": "MgV2Rh9", "space_group": "P4/mmm", "property": "optical response and colour of a metal", "method": {"name": "r²SCAN", "program": "dft", "known_error": "In our tests on 21 metals, its reflectance near 633 nm missed the measured one by 4 percentage points in the median, but by 19 to 28 in copper, TiN and AuAl₂, and in an earlier test by 38 in VN."}, "notes": ["The spectrum is that of independent particles, without local fields or spin–orbit coupling. The free electrons' damping isn't calculated, but taken as 0.1 eV. The transitions between bands are smeared by 0.1 eV, and their lifetimes, which would smooth peaks and dips, are left out.", "A reflectance is a flat surface's at normal incidence, and the colour is that of its mirror reflection in daylight. They and ε are means over polarisations. The film is free-standing and has that mean ε, and the sunlight is AM1.5G. The sphere is far smaller than the wavelength, and a value for a range is a mean over photon energy.", "The lowest plasmon is taken as the first energy at which ε₁ rises through zero with an ε₂ under 2, or under 5 if that zero is sharp. The strongest peak of energy loss can lie far higher. Over 8 eV ε₁ often grazes zero, so the plasmon can be many eV wide, and another zero could have counted. Its energy hasn't been tested against measurement."], "structure": {"cell": {"a": 3.796, "c": 11.416}, "sites": [["Mg", "1a", 0, 0, 0], ["V", "2g", 0, 0, 0.3291], ["Rh", "1c", 0.5, 0.5, 0], ["Rh", "2e", 0, 0.5, 0.5], ["Rh", "2h", 0.5, 0.5, 0.3379], ["Rh", "4i", 0, 0.5, 0.1763]], "relaxed_in": "r²SCAN", "starting_structure": "a calculated one from the Alexandria database"}, "values": {"unscreened_plasma_energy_of_free_electrons_eV": 4.93, "least_unscreened_plasma_energy_over_polarisations_eV": 4.2, "polarisation_of_plasmon_and_onset": "across c", "lowest_plasmon_eV": 9.7, "interband_onset_eV": null, "reflectance_percent": {"450 nm": 74, "550 nm": 76, "633 nm": 75, "650 nm": 74}, "permittivity_at_633_nm": {"ε1": -21, "ε2": 55}, "interband_ε2": {"0.5 eV": 77, "0.75 eV": 70, "1 eV": 80, "1.25 eV": 72, "1.5 eV": 67, "2 eV": 53, "3 eV": 19, "5 eV": 5.7}, "plasmonic_quality_−ε1/ε2_at_633_nm": 0.38, "colour_CIELAB": {"L*": 90, "a*": -1, "b*": 1, "C*": 2}, "sunlight_absorbed_by_an_opaque_piece_percent": 26, "daylight_through_a_10_nm_film_percent": 7, "width_of_hyperbolic_range_eV": 0.0, "absorption_of_a_small_sphere_in_water_um2_per_um3": {"400 to 700 nm": 6.5, "700 to 1350 nm": 2.0}, "mean_interband_ε2_from_800_to_2500_nm": 73}, "ground_state": {"method": "r²SCAN", "program": "dft", "energy_above_hull_meV_per_atom": 10, "magnetic_order": "none"}, "notes_on_the_results": {"notes": ["The free electrons' plasma energy is 4.93 eV (5.3 across c and 4.2 along c). The plasmon is given for light polarised across c, where the crystal conducts best. That polarisation's ε₁ first rises through zero at 0.70 eV, but with an ε₂ of 67 that is too damped to count as a plasmon. The lowest zero that is sharp, or has little loss, is the plasmon at 9.70 eV.", "For light polarised across c, the ε₂ of the transitions between bands is already over 1 at 0.3 eV, the lowest energy that is looked at, so no onset is given. A clear window, in which it stays under 1 just above the plasmon, is looked for only where the plasmon lies under 5 eV.", "The absorption of a small sphere of it in water has no strong, clear peak between 0.5 and 5 eV, but rises to 79 μm² per μm³ by 5 eV. The sphere's plasmon needs ε₁ near −3.5 and a small ε₂.", "From 1.09 eV to 1.34 eV, ε₁ is negative for one polarisation and positive for another, and that is the widest of several such stretches. But to count as hyperbolic it has to be larger in size than ε₂ in both, and no such range is 0.05 eV wide. Within that stretch it comes nearest at 1.16 eV, where ε is 3.9 + 79i across c and −4.5 + 77i along c."]}, "run_times": {"this_property": ["r²SCAN single point with independent-particle optics (12 atoms, 384 k-points, 192-point k-mesh for the optics, 205 bands, k·p interpolation between the k-points): 1.8 min on 4 vCPUs (AMD EPYC)."]}}